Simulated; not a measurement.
{"formula": "Sc9Ga3O2", "space_group": "P-3m1", "property": "surface energy and work function", "of": {"face": "(0 0 0 1)", "termination": "Sc3Ga, with O at 1.29 Å beneath it as cut"}, "method": {"name": "r²SCAN on a slab", "program": "dft", "known_error": "In our r²SCAN tests on four faces of Fe and Ni, work functions were 0.25 to 1.0 eV too low, and Fe's mean surface energy matched measurement; other magnets' are untested."}, "notes": ["The slab was started in the crystal's magnetic order, and no other was tried at the face.", "The surface stress is rough: in our test on one face of a metal, it went from 0.8 to 1.9 N/m with the mesh and the thickness.", "The cut breaks 18.2 Sc–Ga (3.09 Å) and 18.2 Sc–Sc (3.07 Å) bonds per nm², for the two new faces together.", "The slab is bare and stoichiometric. A learned potential (PET-OMat) chose its cut and starting positions, from which r²SCAN relaxed it. A reconstruction may have been missed, and no other thickness was tried.", "The remaining notes are on the crystal's structure and ground state.", "r²SCAN can give a metal moments that are too large, or that the real one lacks, and can choose the wrong order."], "structure": {"cell": {"a": 6.168, "c": 7.554}, "sites": [["Sc", "3e", 0.5, 0, 0], ["Sc", "6i", 0.1656, 0.8344, 0.3342], ["Ga", "1a", 0, 0, 0], ["Ga", "2d", "1/3", "2/3", 0.6666], ["O", "2d", "1/3", "2/3", 0.163]], "relaxed_in": "r²SCAN", "starting_structure": "a calculated one from the Alexandria database", "slab": {"atoms": 28, "thickness_A": 15.1, "surface_cell": {"a": 6.17, "b": 6.17, "gamma": 120.0}}}, "values": {"surface_energy_J_per_m2": 1.33, "work_function_eV": 3.72, "tensile_surface_stress_averaged_over_directions_N_per_m": 1.6, "outer_atoms_move_out_from_slab_middle_A": {"Sc": 0.05, "Ga": -0.11}}, "ground_state": {"method": "r²SCAN", "program": "dft", "energy_above_hull_meV_per_atom": 23, "magnetic_order": "ferromagnetic"}, "run_times": {"this_property": ["The learned potential PET-OMat, first guess at the structure, which DFT may not use (14 atoms): 7 s on 4 vCPUs (AMD EPYC).", "The learned potential PET-OMat, screening and relaxations of candidate slabs, 3 runs (at most 96 atoms): from 32 s (1 face) to 2.2 min (13 faces) on 16 vCPUs, summing to 3.8 min.", "r²SCAN relaxation in a fixed cell, 2 runs (36 k-points, spin-polarised, cell with vacuum): 34 s (28 atoms, 4 steps) and 3.6 min (42 atoms, 5 steps) on 16 vCPUs (AMD EPYC).", "r²SCAN single point, 2 runs (81 k-points, spin-polarised, cell with vacuum): 37 s (28 atoms) and 4.4 min (42 atoms) on 16 vCPUs (AMD EPYC).", "r²SCAN single point, 4 runs (spin-polarised): from 29 s (14 atoms, 9×9×9 k-mesh) to 5.4 min (56 atoms, 36 k-points, cell with vacuum) on 16 vCPUs, summing to 11 min.", "r²SCAN single point, 2 runs (28 atoms, spin-polarised): 10 s (72 k-points, cell with vacuum) and 11 s (468 k-points) on one H100 GPU.", "r²SCAN relaxation in a fixed cell (28 atoms, 30 k-points, spin-polarised, cell with vacuum, 5 steps): 2.3 min on 16 vCPUs (AMD EPYC).", "r²SCAN relaxation in a fixed cell (56 atoms, 18 k-points, spin-polarised, cell with vacuum, 6 steps): 10 s on one H100 GPU.", "Together these used 6.9 vCPU-hours and 31 s of an H100.", "These runs were for 4 cuts of its faces together."]}}